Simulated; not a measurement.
{"formula": "TlAgNpCl6", "space_group": "P-31c", "property": "refractive index and optical absorption", "method": {"name": "r²SCAN+rVV10 by independent particles, moved to HSE06's gap, without excitons, local fields, phonons or spin–orbit coupling", "program": "dft", "known_error": "We have no test on magnets, and in our tests on 54 other crystals with direct gaps over 1.2 eV, it missed the refractive index measured below the gap by 3% on average."}, "notes": ["In a magnet one shift for all transitions is crude, and those within an ion's own shell, which colour many such crystals, are missing. With Tl and Np, spin–orbit coupling could lower the edge by anything from almost nothing to about 1.2 eV, and no value from this spectrum is corrected for that. If p, d or f levels of Tl and Np form a band edge, spin–orbit coupling mixes them, which can brighten a weak or forbidden transition, though not one that parity forbids. r²SCAN+rVV10 misplaces the f levels of Np, so the transitions from or to them are unreliable.", "Spin–orbit coupling, which is left out, splits a partly filled f shell, and may change the gap and this spectrum markedly.", "The onsets share the error of HSE06's gap. We have no test on such magnets, and in our tests on four magnetic dioxides of actinides HSE06 missed the measured gap by 0.3 eV on average.", "Coordinates of k are in the reciprocal axes of the conventional cell.", "The remaining notes are on the crystal's structure and ground state.", "A partly filled 5f shell has several states in r²SCAN, and a calculation can end in one that is up to 0.1 eV per atom above the lowest, with another gap and another ranking of the magnetic orders.", "The ground state's moments on neptunium are the spins alone, without the orbital moments that spin–orbit coupling brings. The real moments on neptunium, and their order, may be quite different, or they may vanish.", "r²SCAN puts the filled 5f levels of neptunium too high and the empty ones too low, so the real gap may be much wider than r²SCAN's, as it was by 1.5 to 2 eV in our tests of three dioxides.", "r²SCAN+rVV10 can choose the wrong magnetic order, or give one to a crystal that really has none."], "caution": "The crystal's structure or ground state is in some doubt; see the notes after the results.", "values": {"refractive_index_at_long_wavelengths": 1.87, "electronic_permittivity": 3.5, "refractive_index_at_589_nm": 1.94, "refractive_index_at_589_nm_by_polarisation": {"across c": 1.95, "along c": 1.93}, "birefringence_at_long_wavelengths": 0.006, "birefringence_at_589_nm": 0.015, "abbe_number": null, "onset_of_direct_absorption_at_1_per_μm_eV": 2.65, "onset_above_band_gap_eV": 0.07, "onset_of_direct_absorption_at_10_per_μm_eV": 3.84, "direct_absorption_at_589_nm_per_μm": 0, "efficiency_of_an_ideal_solar_cell_0.5_μm_thick_by_direct_absorption_percent": 8.9}, "structure": {"cell": {"a": 6.845, "c": 13.734}, "sites": [["Tl", "2b", 0, 0, 0], ["Ag", "2c", "1/3", "2/3", 0.25], ["Np", "2d", "2/3", "1/3", 0.25], ["Cl", "12i", 0.0131, 0.3692, 0.6379]], "relaxed_in": "r²SCAN+rVV10", "starting_structure": "a calculated one from the Alexandria database"}, "ground_state": {"method": "r²SCAN+rVV10", "program": "dft", "energy_above_hull_meV_per_atom": 27, "magnetic_order": "ferromagnetic", "kind_of_order_is_decided_in_this_method": false}, "notes_on_the_results": {"notes": ["Every transition is moved up by 1.19 eV, which makes the least direct gap 2.58 eV, as in HSE06. That is also its band gap.", "The transition across r²SCAN+rVV10's least direct gap, at a point near k = (0.33, 0.33, 0.44), is weak: its Kane energy 2|p|²/m is 0.01 eV, as a mean over polarisations (0.02 across c and 0.00 along c). That is summed over the 2 transitions within about 0.03 eV of the lowest. The first transition at that point whose mean Kane energy is 1 eV or more lies 2.83 eV higher.", "The polarisations' onsets lie close together: their spread, from where one reaches 1 per μm to where all do, is 0.03 eV.", "Up to 10 eV, the mean ε₂, smoothed by 0.1 eV, has 5 peaks, of which the lowest in energy and the most prominent are 0.75 at 2.8 eV, 1.0 at 3.9 eV, 3.0 at 6.2 eV and 4.1 at 7.9 eV.", "The mean index rises by 0.1092 from 656 to 486 nm, for an Abbe number of 8.6, which doesn't count, since the crystal absorbs at or near those wavelengths.", "Sunlight (AM1.5G) offers 5.3 mA/cm² above the band gap of 2.58 eV, of which a film 500 nm thick on a mirror, with no reflection at its front, absorbs 4.2. With only the radiative loss of a perfect absorber with that gap, a film's efficiency would be 8.9%.", "The remaining notes are on the crystal's structure and ground state.", "The magnetic order is undecided, since the lowest states are too close to rank with confidence.", "The gap depends on the order: in r²SCAN+rVV10 and on the same k-points, another state, with opposed spins and no net moment, has a gap that is 0.06 eV wider."]}, "run_times": {"this_property": ["HSE06 single point with band energies (18 atoms, 18 k-points, bands at 4 k-points, spin-polarised): 3.2 min on 16 vCPUs (AMD EPYC).", "HSE06 single point with band energies (18 atoms, 18 k-points, bands at 4 k-points, spin-polarised): 3.1 min on 32 vCPUs (Intel Xeon).", "PBEsol+U single point, 6 runs (18 atoms, 12 k-points, spin-polarised): 24 s to 5.2 min each on 4 vCPUs (Intel Xeon), summing to 19 min.", "PBEsol+U search for the lowest filling of the orbitals (18 atoms, 12 k-points, spin-polarised, light settings): 14 min on 4 vCPUs (Intel Xeon).", "r²SCAN+rVV10 single point with independent-particle optics, 2 runs (18 atoms, 75 k-points, spin-polarised): 73 s (1 k-point for the optics, 53 empty bands) and 6.9 min (121 empty bands, k·p interpolation between the k-points) on 16 vCPUs (Intel Xeon).", "Together these used 6.9 vCPU-hours."]}}